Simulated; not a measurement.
{"formula": "ScZrCoNi", "space_group": "F-43m", "property": "plasma frequency and Fermi velocity", "method": {"name": "r²SCAN", "program": "The DFT code and BoltzTraP2 26.3.1", "known_error": "In our tests on 28 metals, its plasma frequencies missed the measured ones by 13% in the median and were mostly too high, most of all in the magnets Fe and FeSn, at 1.7 and 2.6 times the measured."}, "notes": ["BoltzTraP2 interpolated the bands from 528 irreducible k-points. The sums over the Fermi surface are at 300 K, without spin–orbit coupling, averaged over magnetic domains. The plasma frequency is Drude's, unscreened. All electrons are taken to have one mean free path λ, which isn't calculated. Correlations that make electrons heavier are left out.", "These are the figures of the magnetic order that is given, and can change much with that order.", "The remaining notes are on the crystal's structure and ground state.", "r²SCAN puts the magnetic metals Cr, Fe and Co too low in energy beside many of their compounds, so one that has been made can seem unstable, most of all where that element is among its competing phases.", "r²SCAN can give a metal moments that are too large, or that the real one lacks, and can choose the wrong order."], "caution": "The crystal's structure or ground state is in some doubt; see the notes after the results.", "structure": {"cell": {"a": 6.364}, "sites": [["Sc", "4a", 0, 0, 0], ["Zr", "4b", 0.5, 0.5, 0.5], ["Co", "4c", 0.25, 0.25, 0.25], ["Ni", "4d", 0.75, 0.75, 0.75]], "relaxed_in": "r²SCAN", "starting_structure": "a calculated one from the Alexandria database"}, "values": {"plasma_frequency_eV": 2.66, "rms_fermi_velocity_1e5_m_per_s": 2.46, "resistivity_times_mean_free_path_1e-16_ohm_m2": 20.3}, "ground_state": {"method": "r²SCAN", "program": "dft", "energy_above_hull_meV_per_atom": 59, "magnetic_order": "antiferromagnetic", "kind_of_order_is_decided_in_this_method": false}, "notes_on_the_results": {"notes": ["On their own k-mesh, these sums have 0.72 states per eV and atom at the Fermi level.", "The remaining notes are on the crystal's structure and ground state.", "The magnetic order is undecided, since the lowest states are too close to rank with confidence.", "In its magnetic order, a distortion strains the crystal by up to 1.5%, which is averaged out in the structure that is given."]}, "run_times": {"this_property": ["r²SCAN single point with band energies, 8 runs (16 atoms, 864 k-points, spin-polarised): from 73 s (bands at 44 k-points) to 3.4 min (bands at 320 k-points) on 16 vCPUs (AMD EPYC), summing to 18 min.", "BoltzTraP2, band interpolation and Boltzmann transport, 4 runs (16 atoms, 22 bands): from 5 s (44 irreducible k-points) to 10 s (528 irreducible k-points) on 4 vCPUs (AMD EPYC), summing to 27 s.", "Together these used 4.9 vCPU-hours."]}}